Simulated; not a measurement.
{"formula": "PbHg3F8", "space_group": "Pm-3m", "property": "refractive index and optical absorption", "method": {"name": "r²SCAN by independent particles, moved to HSE06's gap, without excitons, local fields, phonons or spin–orbit coupling", "program": "dft", "known_error": "In our tests on 54 crystals with direct gaps over 1.2 eV, it missed the refractive index measured below the gap by 3% on average, while Abbe numbers were about a quarter too high, and absorption near the edge was often only half the measured."}, "notes": ["The onsets share the error of HSE06's gap. In our tests on 150 semiconductors to which it gave 1 to 4 eV, HSE06 missed the measured gap by 0.3 eV on average, and was up to about 1 eV too narrow in ionic ones.", "In our tests on five halides of Tl or Pb, HSE06's gap with the coupling was 0.4 to 1.0 eV narrower than the measured one.", "The remaining notes are on the crystal's structure and ground state.", "Without spin–orbit coupling, the gap in r²SCAN of a halide of Tl or Pb is typically about 10% too narrow."], "caution": "Some of these results are doubtful; see the notes after them.", "values": {"refractive_index_at_long_wavelengths": 1.84, "electronic_permittivity": 3.37, "refractive_index_at_589_nm": 1.89, "abbe_number": 18, "onset_of_direct_absorption_at_1_per_μm_eV": 3.81, "onset_above_band_gap_eV": 0.87, "onset_of_direct_absorption_at_10_per_μm_eV": 3.82, "direct_absorption_at_589_nm_per_μm": 0, "efficiency_of_an_ideal_solar_cell_0.5_μm_thick_by_direct_absorption_percent": 0.2}, "structure": {"cell": {"a": 5.631}, "sites": [["Pb", "1a", 0, 0, 0], ["Hg", "3c", 0, 0.5, 0.5], ["F", "8g", 0.2556, 0.2556, 0.2556]], "relaxed_in": "r²SCAN", "starting_structure": "a guess, made by putting other elements into another crystal's structure, and relaxing or resizing it with learned potentials"}, "ground_state": {"method": "r²SCAN", "program": "dft", "energy_above_hull_meV_per_atom": 1, "magnetic_order": "none"}, "notes_on_the_results": {"notes": ["Every transition is moved up by 0.99 eV, which makes the least direct gap 3.81 eV, as in HSE06. The band gap in HSE06 is 2.94 eV, and without phonons nothing is absorbed between the two.", "The transition across r²SCAN's least direct gap, at X, is allowed: its Kane energy 2|p|²/m is 1.35 eV, as a mean over polarisations.", "Up to 11 eV, the mean ε₂, smoothed by 0.1 eV, has 5 peaks, of which the lowest in energy and the most prominent are 4.4 at 4.0 eV, 3.8 at 8.1 eV, 3.1 at 8.8 eV and 1.9 at 9.7 eV.", "Sunlight (AM1.5G) offers 2.2 mA/cm² above the band gap of 2.94 eV, of which a film 500 nm thick on a mirror, with no reflection at its front, absorbs 0.1 by direct transitions. With only the radiative loss of a perfect absorber with that gap, a film's efficiency would be 0.2%. With so indirect a gap a real film also absorbs with a phonon's help, as silicon does, and could be far more efficient.", "Spin–orbit coupling, which is left out, narrows the least direct gap by 0.05 eV, and may move the onsets by as much."]}, "run_times": {"this_property": ["HSE06 single point with band energies (12 atoms, 54 k-points, bands at 2 k-points): 21 s on 16 vCPUs (Intel Xeon).", "r²SCAN single point with independent-particle optics (12 atoms, 5×5×5 k-mesh, 103 bands, k·p interpolation between the k-points): 14 s on 4 vCPUs (AMD EPYC).", "r²SCAN single point with independent-particle optics (12 atoms, 5×5×5 k-mesh, 1 k-point for the optics, 20 empty bands): 6 s on 4 vCPUs (AMD EPYC).", "Together these used 6.9 vCPU-minutes."]}}